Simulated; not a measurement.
{"formula": "C11H10Br2N4", "space_group": "C2/c", "property": "effective masses", "method": {"name": "r²SCAN+rVV10 without spin–orbit coupling or phonons, as the bare bands' conductivity masses, averaged over each edge's carriers at 300 K", "program": "The DFT code and BoltzTraP2 26.3.1"}, "notes": ["A carrier's mass is the harmonic mean over directions.", "The distance to the next band is the least at one k-point, among the states within 0.1 eV of the edge.", "A density-of-states mass gives the effective density of states at 300 K, and can lie under the conductivity mass where a band isn't parabolic.", "Values are capped at 50 mₑ. A heavier mass is only rough, and the interpolation's noise can make it far too light.", "Coordinates of k are in the reciprocal axes of the conventional cell.", "The remaining notes are on the crystal's structure and ground state.", "In a crystal of molecules, the gap in r²SCAN+rVV10 was typically 35 to 45% narrower than by G₀W₀ in our tests."], "values": {"electron_mass_mₑ": 7.1, "electron_masses_by_direction_mₑ": {"along b": 3.9, "at 10° from a": 7.9, "at 10° from the normal to the ab plane": 26}, "electron_density_of_states_mass_mₑ": 6.7, "effective_density_of_conduction_states_at_300_K_per_cm3": 4.3e+20, "conduction_bottom_at": "zone-boundary point k = (0.5, 0.5, 0)", "distance_to_the_next_conduction_band_eV": 0.0, "hole_mass_mₑ": 12, "hole_masses_by_direction_mₑ": {"along b": 5.6, "at 4° from c": 17, "at 4° from the normal to the bc plane": "over 50"}, "hole_density_of_states_mass_mₑ": 8.7, "effective_density_of_valence_states_at_300_K_per_cm3": 6.4e+20, "valence_top_at": "zone-boundary point k = (0.5, 0.5, 0)", "distance_to_the_next_valence_band_eV": 0.0}, "structure": {"cell": {"a": 26.564, "b": 3.938, "c": 11.923, "beta": 106.47}, "sites": [["C", "4e", 0, 0.2366, 0.25], ["C", "8f", 0.059, 0.0973, 0.9092], ["C", "8f", 0.0994, 0.1286, 0.8543], ["C", "8f", 0.1109, 0.3536, 0.0763], ["C", "8f", 0.1466, 0.2736, 0.9153], ["C", "8f", 0.1524, 0.3889, 0.0286], ["H", "8f", 0.0128, 0.0867, 0.0916], ["H", "8f", 0.033, 0.4015, 0.249], ["H", "8f", 0.0935, 0.0405, 0.7654], ["H", "8f", 0.1145, 0.4425, 0.1646], ["H", "8f", 0.1785, 0.2967, 0.8758], ["N", "8f", 0.0114, 0.0411, 0.3564], ["N", "8f", 0.0655, 0.2109, 0.019], ["Br", "8f", 0.2153, 0.4128, 0.621]], "relaxed_in": "r²SCAN+rVV10", "starting_structure": "a measured one from the Crystallography Open Database"}, "ground_state": {"method": "r²SCAN+rVV10", "program": "dft", "energy_above_hull_meV_per_atom": 301, "magnetic_order": "none"}, "notes_on_the_results": {"notes": ["Holes, whose edge lies at the zone-boundary point k = (0.5, 0.5, 0): 5.57 mₑ along b, 17.0 at 4° from c and 150 at 4° from the normal to the bc plane, with a harmonic mean of 12.3. Their density-of-states mass, with all bands and valleys, is 8.70 mₑ. At the edge's own wavevector, the next band lies 0.08 eV lower. Among the states within 0.1 eV of the edge, that vertical distance falls to zero.", "The interpolation failed our checks on a uniform k-mesh of 144 points, so these masses are from one of 300, with any finer points near the band edges."], "on_the_method": {"known_error": "We have no test on crystals of molecules or on bands as narrow as its electrons' and holes', whose masses depend strongly on the functional, and whose real carriers often hop as small polarons."}}, "run_times": {"this_property": ["r²SCAN+rVV10 single point with band energies, 12 runs (54 atoms, 20 k-points): from 8 s (bands at 1 k-point) to 67 s (bands at 533 k-points) on 16 vCPUs (AMD EPYC), summing to 6.4 min.", "BoltzTraP2, band interpolation and Boltzmann transport (54 atoms, 8 bands, 92 irreducible k-points): 3 s on 4 vCPUs (Intel Xeon).", "BoltzTraP2, band interpolation and Boltzmann transport (54 atoms, 8 bands, 862 irreducible k-points): 59 s on 32 vCPUs (AMD EPYC).", "Together these used 2.2 vCPU-hours."]}}